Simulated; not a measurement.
{"formula": "Hf6CuGa2", "space_group": "P-62m", "property": "relaxed structure and formation energy", "method": {"name": "r²SCAN", "program": "dft", "known_error": "On alloys and other crystals with few anions or none in our tests, it missed measured formation enthalpies by 0.05 eV per atom and volumes by 1.5% on average. Its competing phases and elements may have used any of our builds. Put on one zero, their energies agreed within 0.13 meV per atom in nine of ten, but about one magnetic run in fifty ended in another state."}, "notes": ["A learned potential took the relaxation's first steps, and DFT finished it. No distortion of lower symmetry was looked for, except any that an order of spins or orbitals brings, so the crystal may be unstable against one.", "The values with spin–orbit coupling rest on a further run, with no atom moved. All the others leave it out.", "The hull is built from a list of measured and predicted phases of these elements, in the same method. Most of those were relaxed by a learned potential and then loosely by DFT, which in a few left the potential's cell as it was.", "In our tests the cohesive energies of 22 transition metals missed by 0.4 eV per atom on average, and a compound carries its elements' errors in proportion.", "The states at the Fermi level are averaged over about 0.1 eV.", "A label such as Hf1 counts that element's sites, in the structure's order.", "The formation energy is relative to hcp Hf, fcc Cu and α-Ga.", "Our list of phases has no other structure of this formula, so none was compared."], "structure": {"cell": {"a": 7.71, "c": 3.388}, "sites": [["Hf", "3f", 0.4003, 0, 0], ["Hf", "3g", 0.7403, 0, 0.5], ["Cu", "1a", 0, 0, 0], ["Ga", "2d", "1/3", "2/3", 0.5]], "relaxed_in": "r²SCAN", "before_relaxation": {"source": "a calculated one from the Alexandria database", "space_group": "P-62m", "cell": {"a": 7.778, "c": 3.376}, "sites": [["Hf", "3f", 0.3994, 0, 0], ["Hf", "3g", 0.7381, 0, 0.5], ["Cu", "1a", 0, 0, 0], ["Ga", "2d", "1/3", "2/3", 0.5]]}}, "values": {"formation_energy_eV_per_atom": -0.328, "energy_above_hull_meV_per_atom": 34, "cohesive_energy_eV_per_atom": 5.63, "band_gap_eV": 0.0, "states_at_fermi_level_per_eV_per_atom": 0.71, "unenhanced_sommerfeld_coefficient_mJ_per_K2_per_mol_of_atoms": 1.68, "density_g_per_cm3": 12.13, "volume_Å3_per_atom": 19.38, "magnetic_order": "none", "formation_energy_with_spin_orbit_eV_per_atom": -0.33, "band_gap_with_spin_orbit_eV": 0.0, "states_at_fermi_level_with_spin_orbit_per_eV_per_atom": 0.73, "dimensions_of_bonding": 3, "is_polar": false, "nearest_neighbours_Å": {"Hf–Cu": 2.62, "Hf–Ga": 2.9}, "neighbours": {"Hf1": "4 Ga at 2.90 Å, 1 Cu at 3.09 Å and 8 Hf (2 at 3.12, 4 at 3.20 and 2 at 3.39 Å)", "Hf2": "2 Cu at 2.62 Å (80° apart), 2 Ga at 2.90 Å and 10 Hf at 3.12 to 3.47 Å", "Cu": "9 Hf (6 at 2.62 and 3 at 3.09 Å)", "Ga": "9 Hf at 2.90 Å"}, "shortest_distances_of_other_pairs_Å": {"Cu–Cu": 3.39, "Ga–Ga": 3.39}, "lowest_mixture_of_other_formulas": [{"formula": "Hf2Ga", "space_group": "I4/mcm", "share_of_atoms": 0.667, "formation_energy_eV_per_atom": -0.466, "structure_is_from": "the Materials Project"}, {"formula": "Hf2Cu", "space_group": "I4/mmm", "share_of_atoms": 0.333, "formation_energy_eV_per_atom": -0.153, "structure_is_from": "the Materials Project"}], "energy_above_that_mixture_meV_per_atom": 34}, "notes_on_the_results": {"notes": ["No lower state came from starting with parallel or opposed spins."]}, "run_times": {"relaxation_and_ground_state": ["The learned potential PET-MAD, first guess at the structure, which DFT may not use (9 atoms): 9 s on 4 vCPUs (Intel Xeon).", "r²SCAN single point, 11 runs (9 atoms): from 21 s (275 k-points, light settings) to 75 s (275 k-points, spin-polarised, light settings) on 4 vCPUs (Intel Xeon), summing to 7.6 min.", "r²SCAN single point, 2 runs (18 atoms, spin-polarised, light settings): 53 s (150 k-points) and 53 s (198 k-points) on 16 vCPUs (Intel Xeon).", "r²SCAN relaxation (9 atoms, 275 k-points, 6 steps): 51 s on 4 vCPUs (Intel Xeon).", "r²SCAN relaxation (9 atoms, 735 k-points, 4 steps): 22 s on 16 vCPUs (Intel Xeon).", "r²SCAN single point with band energies (9 atoms, 300 k-points, bands at 140 k-points): 21 s on 16 vCPUs (Intel Xeon).", "r²SCAN single point with density of states (9 atoms, 144 k-points, 1,152-point k-mesh for the density of states): 42 s on 4 vCPUs (Intel Xeon).", "r²SCAN+SOC single point with density of states (9 atoms, 144 k-points, 1,152-point k-mesh for the density of states): 67 s on 16 vCPUs (Intel Xeon).", "Together these used 95 vCPU-minutes."]}}